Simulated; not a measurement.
{"formula": "Cm2PoO2", "space_group": "I4/mmm", "property": "magnetic ground state among collinear orders", "method": {"name": "r²SCAN", "program": "dft", "known_error": "On compounds of Ce, Yb and the actinides in our tests, it told rightly whether a magnet has a net moment or is an antiferromagnet in 29 of 41, and gave moments to 30 of 43 that have no magnetic order."}, "notes": ["The moments are spins alone, and a site's is that within a sphere whose radius is about 0.4 of its atom's shortest bond.", "The values with spin–orbit coupling rest on a further run, with no atom moved and the spins started along c. All the others leave it out.", "Rough estimates, from structures that learned potentials relaxed, put some other structures of this formula higher, and DFT didn't calculate them.", "Nearly all the compounds of Cm and Po from which the hull is built are copies of like elements' compounds, so a missing competing phase is likelier than usual.", "The fillings of the 5f orbitals in these states weren't compared, so some of the difference between them may not be a coupling of the spins.", "The ground state's two gaps alone don't show whether spin–orbit coupling has inverted the bands.", "Without spin–orbit coupling, the gap in r²SCAN of a compound of Pb, Bi or Po can be far wider than the real one, as it is in PbTe and Bi₂Te₃.", "With spin–orbit coupling a gap in r²SCAN is usually too narrow, unless the bands are inverted, so it needn't be nearer the real one than the gap without."], "caution": "Some of these results are doubtful; see the notes after them.", "structure": {"cell": {"a": 4.045, "c": 12.941}, "sites": [["Cm", "4e", 0, 0, 0.3388], ["Po", "2a", 0, 0, 0], ["O", "4d", 0, 0.5, 0.25]], "relaxed_in": "r²SCAN", "starting_structure": "a guess, made by putting other elements into another crystal's structure, with its cell estimated from like compounds, by learned potentials and a fit to DFT's volumes"}, "values": {"magnetic_order": "antiferromagnetic", "kind_of_order_is_decided_in_this_method": true, "net_moment_μB_per_formula_unit": 0.0, "site_moments_μB": {"Cm": [6.36, -6.36]}, "with_spin_orbit": {"sizes_of_spin_moments_μB": {"Cm": 6.18}}, "without_it_on_the_same_k_points": {"sizes_of_spin_moments_μB": {"Cm": 6.36}}, "list_of_orders": [{"order": "the ground state's order (spins opposed in all of the Cm–Cm pairs at 3.68 Å, none at 4.04 Å and none at 4.17 Å)", "energy_meV_per_magnetic_atom": -26}, {"order": "spins opposed in half of the Cm–Cm pairs at 3.68 Å, all at 4.04 Å and all at 4.17 Å", "energy_meV_per_magnetic_atom": -24}, {"order": "spins opposed in all of the Cm–Cm pairs at 3.68 Å, none at 4.04 Å and all at 4.17 Å", "energy_meV_per_magnetic_atom": -23}, {"order": "spins opposed in half of the Cm–Cm pairs at 3.68 Å, all at 4.04 Å and none at 4.17 Å", "energy_meV_per_magnetic_atom": -23}, {"order": "parallel spins", "energy_meV_per_magnetic_atom": 0}]}, "ground_state": {"method": "r²SCAN", "program": "dft", "energy_above_hull_meV_per_atom": 0}, "notes_on_the_results": {"notes": ["By their coarse meshes of k-points, the list's energies can be several meV off.", "Spins are opposed in all of the Cm–Cm pairs at 3.67 Å and in none at 4.04 Å. The spins form alternating (100) layers, 2.0 Å apart.", "This is the lowest state found from eight collinear starts. The list's distances and energies, per Cm, are from rougher runs with fewer k-points, on the structure relaxed from parallel spins. With the two compared states relaxed and with the full k-points, this state lies 26 meV per Cm below parallel spins. In rougher runs, whose k-points may differ, another magnetic order lies only 2.8 meV per Cm above the one that is given, and has a gap in r²SCAN that is about 0.4 eV wider. The list leaves out further states, from −17.7 up."]}}